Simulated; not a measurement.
{"property": "adsorption energy beyond DFT", "adsorbate": "HfCl4", "adsorbate_name": "hafnium tetrachloride", "adsorbate_formula": "Cl4Hf", "surface": "bare wurtzite ZnO(10-10)", "series": ["Adsorption of compounds of Hf on bare wurtzite ZnO(10-10), changing the ligands", "Adsorption of the compounds MCl4 on bare wurtzite ZnO(10-10), changing the central atom M", "Adsorption of HfCl4 on the bare nonpolar faces of hexagonal semiconductors, changing the compound", "Adsorption of HfCl4 on bare oxides, changing the oxide", "Adsorption of HfCl4 on wurtzite ZnO(10-10), changing how the surface is ended"], "definition": "The energy of the slab with one adsorbate, less those of the relaxed clean slab and the free adsorbate, so that a negative one means binding. It has no zero-point, thermal or spin–orbit term.", "slab": "The slab was cut from the bulk crystal, with 4 bilayers, of which the lowest 2 are held. Its back is bare and relaxed. Its cell has 64 Zn and 64 O, and one adsorbate on one side, which is 0.75 per nm².", "structures": "A value beyond DFT is from single points on r²SCAN+rVV10's lattice and structures, and not at its own minimum. The structure with the adsorbate is the lowest found in which it stays whole, from poses that learned potentials proposed. Its Hf is bonded to 2 O of the surface; 4 of its Cl are each bonded to 1 Zn of the surface.", "methods": {"RPA": "Exact exchange and the RPA's correlation on PBEsol's orbitals, with PAW, cutoffs of 570 eV for the orbitals and 200 eV for the response, and the DFT code's own corrections for that cutoff and for the mesh. It takes the whole slab, without spin, in a cell 22 Å high, with the Γ point, and the free adsorbate in a box. rSE adds renormalised single excitations.", "the functionals": "Plane-wave PAW DFT, with a dipole correction and Gaussian smearing of 0.01 eV, extrapolated to none. r²SCAN+rVV10 relaxed the slabs at a cutoff of 570 eV with the Γ point. rev-vdW-DF2, RPBE-D3, HSE06-D3 and ωB97M-V are self-consistent single points on those structures, at 510 eV (570 for ωB97M-V). D3 is the dftd3 library's, with zero damping for RPBE and Becke–Johnson damping for HSE06. The free adsorbate is in a box, at Γ. The DFT code's cutoffs are the middle of a smooth edge, and its single points have its search for lower electronic states. The slab's runs have no spin, and that with the adsorbate was tested for a magnetic state."}, "known_errors": {"beyond DFT": "This sort of face and adsorbate is unchecked against measurements. Against 25 measured energies of small molecules on bare MgO, TiO₂ and ZnO, RPA+rSE erred by 0.15 eV (24%) on average, nearly all by binding too strongly, which met our marks; RPA erred by 0.09 eV (15%) on average, which met our marks; r²SCAN+rVV10 erred by 0.12 eV (20%) in the same cases. rSE can overshoot in bonds to a metal with an empty d shell, as it did by 0.23 eV (29%) against 13 measurements on TiO₂. In 76 adsorptions on covalent faces, mostly weak ones (with a median of 0.4 eV), correcting a cluster to CCSD(T) moved RPA+rSE by 0.03 eV (6%) on average, and the RPA alone lay 0.09 eV (17%) from the result. In tests of convergence alone, a finer mesh or a higher response cutoff moved the RPA by 0.01 eV (1%) on average.", "the functionals": "Against 25 measured energies of small molecules on bare MgO, TiO₂ and ZnO, r²SCAN+rVV10 passed our check. It missed them by 0.12 eV on average (20% of their mean), always binding too strongly, and changes between like cases by 0.08 eV (23%). The other methods' errors in the energies were 9% in rev-vdW-DF2, 17% in RPBE-D3, 24% in HSE06-D3 and 19% in ωB97M-V. None of those adsorbates had Cl or Hf, so this case counts as unchecked. In 76 adsorptions of molecules on silicon and, less often, its oxide and nitride, mostly weak ones, the mean differences from our values corrected to CCSD(T) were 8% (0.05 eV) for r²SCAN+rVV10, 10% for rev-vdW-DF2, 12% for ωB97M-V, 15% for RPBE-D3 and 17% for HSE06-D3. In 70 random cases, two searches that were at least as thorough as this one differed by over 0.05 eV in five (by up to 1.2 eV, or about 50%), and in a sixth only one of them found a minimum with the molecule whole. So a lower structure is missed in a few per cent or more. In 25 cases, 1.3 to 2 times the area moved the energy by 0.02 eV on average (1%), and 0.19 at most. In 27 cases on nine crystalline faces, a slab half as thick again moved it by 0.01 eV on average (1%) and 0.08 at most, but on rutile TiO₂(110) the thickness moved it by up to 0.3 eV (12%)."}, "adsorption_energy_eV": {"RPA+rSE": -4.05, "RPA": -3.68, "r²SCAN+rVV10": -4.05, "rev-vdW-DF2": -3.44, "RPBE-D3": -3.36, "HSE06-D3": -4.24, "ωB97M-V": -4.22}, "agreement": "All the methods agree on the sign.", "parts_of_RPA+rSE_eV": {"without_correlation": -2.4, "RPA_correlation": -1.28, "single_excitations": -0.37}, "structure": {"about": "In Å, from the slab's nearest atom, with z along the outward normal.", "cell_ang": [[12.903, 0.0, 0.0], [0.0, 10.392, 0.0], [0.0, 0.0, 30.0]], "adsorbate": ["Hf 1.34 0.20 1.49", "Cl 2.96 2.03 2.20", "Cl -0.27 2.03 2.20", "Cl -0.26 -1.60 2.40", "Cl 2.94 -1.60 2.40"], "nearest_atoms_of_the_slab": ["O 0.00 0.00 0.00", "O 2.69 0.00 0.00", "Zn 2.96 -2.05 0.11", "Zn -0.28 -2.05 0.11", "Zn 2.95 3.30 0.20", "Zn -0.27 3.30 0.20", "Zn 1.34 0.81 -1.26", "O 1.34 2.65 -0.78", "O 4.51 2.54 -0.77", "O -1.83 2.54 -0.77", "Zn 4.52 0.59 -0.64", "Zn -1.84 0.59 -0.64", "O 1.34 -2.64 -0.76", "O 4.54 -2.63 -0.77", "O -1.86 -2.63 -0.77", "O -0.27 5.17 0.14", "O 2.96 5.17 0.14"]}, "run_times": ["the RPA on PBEsol's orbitals, in the DFT code, 2 runs (128 to 133 atoms): 64 to 68 s each on one H200.", "the RPA on PBEsol's orbitals, for the free adsorbate, in the DFT code (5 atoms): 23 s on one H100."]}